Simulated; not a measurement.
{"formula": "Na3CrRh2Se6", "space_group": "C2/m", "property": "relaxed structure and formation energy", "method": {"name": "r²SCAN", "program": "dft", "known_error": "On compounds other than oxides and halides in our tests, it missed measured formation enthalpies by 0.06 eV per atom and volumes by 1.6% on average. Its competing phases and elements may have used any of our builds. Put on one zero, their energies agreed within 0.13 meV per atom in nine of ten, but about one magnetic run in fifty ended in another state."}, "notes": ["A learned potential took the relaxation's first steps, and DFT finished it. No distortion of lower symmetry was looked for, except any that an order of spins or orbitals brings, so the crystal may be unstable against one.", "The hull is built from a list of measured and predicted phases of these elements, in the same method. Most of those were relaxed by a learned potential and then loosely by DFT, which in a few left the potential's cell as it was.", "In our tests the cohesive energies of 22 transition metals missed by 0.4 eV per atom on average, and a compound carries its elements' errors in proportion.", "A label such as Na1 counts that element's sites, in the structure's order.", "Our list of phases has no other structure of this formula, so none was compared.", "Its gap is called direct or indirect in the zone of the magnetic cell, which is twice as large as the crystal's primitive cell and folds its bands.", "r²SCAN can choose the wrong magnetic order, or give one to a crystal that really has none."], "caution": "Some of these results are doubtful; see the notes after them.", "structure": {"cell": {"a": 6.511, "b": 11.276, "c": 7.034, "beta": 107.96}, "sites": [["Na", "2a", 0, 0, 0], ["Na", "4g", 0, 0.3329, 0], ["Cr", "2d", 0, 0.5, 0.5], ["Rh", "4h", 0, 0.1666, 0.5], ["Se", "4i", 0.2279, 0, 0.6964], ["Se", "8j", 0.234, 0.3312, 0.6959]], "relaxed_in": "r²SCAN", "before_relaxation": {"source": "a calculated one from the Alexandria database", "space_group": "C2/m", "cell": {"a": 6.575, "b": 11.387, "c": 7.063, "beta": 108.04}, "sites": [["Na", "2a", 0, 0, 0], ["Na", "4g", 0, 0.3323, 0], ["Cr", "2d", 0, 0.5, 0.5], ["Rh", "4h", 0, 0.1667, 0.5], ["Se", "4i", 0.2284, 0, 0.6935], ["Se", "8j", 0.2323, 0.332, 0.6932]]}}, "values": {"formation_energy_eV_per_atom": -0.917, "energy_above_hull_meV_per_atom": 21, "cohesive_energy_eV_per_atom": 3.65, "band_gap_eV": 1.16, "gap_is_direct": false, "least_direct_gap_eV": 1.26, "density_g_per_cm3": 5.41, "volume_Å3_per_atom": 20.47, "magnetic_order": "antiferromagnetic", "kind_of_order_is_decided_in_this_method": true, "net_moment_μB_per_formula_unit": 0.0, "dimensions_of_bonding": 3, "is_polar": false, "nearest_neighbours_Å": {"Rh–Se": 2.52, "Cr–Se": 2.56, "Na–Se": 2.95}, "neighbours": {"Na1": "6 Se (2 at 2.95 and 4 at 2.99 Å) [NaSe₆ octahedron, angles 78 to 102°]", "Na2": "6 Se (2 at 2.95, 2 at 2.98 and 2 at 2.99 Å) [NaSe₆ octahedron, angles 78 to 102°]", "Cr": "6 Se at 2.56 Å [CrSe₆ octahedron, angles 84 to 96°]", "Rh": "6 Se (4 at 2.52 and 2 at 2.53 Å) [RhSe₆ octahedron, angles 84 to 95°]", "Se1": "2 Rh at 2.53 Å, 1 Cr at 2.56 Å and 3 Na (1 at 2.95 and 2 at 2.99 Å)", "Se2": "2 Rh at 2.52 Å, 1 Cr at 2.56 Å and 3 Na (1 at 2.95, 1 at 2.98 and 1 at 2.99 Å)"}, "shortest_distances_of_other_pairs_Å": {"Na–Na": 3.75, "Rh–Rh": 3.76, "Cr–Rh": 3.76, "Na–Rh": 3.99, "Na–Cr": 3.99}, "lowest_mixture_of_other_formulas": [{"formula": "NaRhSe2", "space_group": "P-3m1", "share_of_atoms": 0.667, "formation_energy_eV_per_atom": -0.854, "structure_is_from": "Alexandria"}, {"formula": "NaCrSe2", "space_group": "R-3m", "share_of_atoms": 0.333, "formation_energy_eV_per_atom": -1.105, "structure_is_from": "the Materials Project"}], "energy_above_that_mixture_meV_per_atom": 21}, "notes_on_the_results": {"notes": ["Through its 6 Se, each Na shares edges with 6 Na, 2 Cr and 4 Rh, and corners with 2 Cr and 4 Rh. Through its 6 Se, Cr shares edges with 6 Na and 6 Rh, and corners with 6 Na. Through its 6 Se, Rh shares edges with 6 Na, 3 Cr and 3 Rh, and corners with 6 Na.", "The formation energy is relative to bcc Na, antiferromagnetic bcc Cr, fcc Rh and trigonal Se.", "Without a U, the gap in r²SCAN of a compound with moments on an open d shell can be several times too narrow."]}, "run_times": {"relaxation_and_ground_state": ["The learned potential PET-OMat, first guess at the structure, which DFT may not use (12 atoms): 6 s on 4 vCPUs (AMD EPYC).", "r²SCAN single point, 8 runs: from 12 s (12 atoms, 36 k-points, light settings) to 31 s (24 atoms, 20 k-points, spin-polarised, light settings) on 4 vCPUs (Intel Xeon), summing to 2.6 min.", "r²SCAN single point, 5 runs (spin-polarised): from 10 s (24 atoms, 18 k-points, light settings) to 57 s (24 atoms, 90 k-points) on 16 vCPUs (Intel Xeon), summing to 2.0 min.", "r²SCAN relaxation (12 atoms, 36 k-points, spin-polarised, 5 steps): 11 s on 16 vCPUs (Intel Xeon).", "r²SCAN single point with band energies, 3 runs (24 atoms, 90 k-points, spin-polarised): from 2.0 min (bands at 98 k-points) to 2.5 min (bands at 110 k-points) on 16 vCPUs (Intel Xeon), summing to 6.8 min.", "Together these used 2.6 vCPU-hours."]}}